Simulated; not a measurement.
{"formula": "Ba3SrTi4O12", "space_group": "I4mm", "property": "dielectric response", "method": {"name": "r²SCAN perturbation theory, at 0 K", "program": "dft", "known_error": "In our tests against measurements, in r²SCAN, electronic permittivities over 5, in transition metals' compounds, were typically 16% too high (12 crystals)."}, "notes": ["The indices and the reflectance, at normal incidence, hold well below the gap and above the vibrations, and the polarisability is by Clausius and Mossotti's relation. A single permittivity is a mean over directions, and the single index and the reflectance follow from the mean electronic permittivity. The principal indices are listed lowest first, and the birefringence is their spread.", "Tensors have x along a and y in the plane of a and b, and a Born tensor is that of the atom at its site's listed position, with a row for each direction of the field. An element's sites are numbered in the structure's order.", "The listed frequencies are harmonic, at Γ and transverse, with each degenerate set given once, and a negative one is imaginary. Stability away from Γ wasn't calculated.", "The remaining notes are on the crystal's structure and ground state.", "The gap in r²SCAN is typically 20 to 30% too narrow, by our tests."], "values": {"static_permittivity": null, "electronic_permittivity": 5.47, "ionic_permittivity": null, "refractive_index": 2.34, "principal_refractive_indices": [2.252, 2.383, 2.383], "birefringence": 0.131, "reflectance_below_the_gap": 0.161, "electronic_polarisability_Å3_per_formula_unit": 36.3, "static_permittivity_tensor": null, "electronic_permittivity_tensor": [[5.68, 0, 0], [0, 5.68, 0], [0, 0, 5.07]], "born_charges_e": [{"site": "Ba1", "mean": 2.75, "tensor": [[2.7, 0, 0], [0, 2.7, 0], [0, 0, 2.83]]}, {"site": "Ba2", "mean": 2.74, "tensor": [[2.7, 0, 0], [0, 2.72, 0], [0, 0, 2.82]]}, {"site": "Sr", "mean": 2.57, "tensor": [[2.55, 0, 0], [0, 2.55, 0], [0, 0, 2.63]]}, {"site": "Ti", "mean": 6.43, "tensor": [[6.86, -0.01, 0.03], [-0.01, 6.86, 0.03], [0.01, 0.01, 5.58]]}, {"site": "O1", "mean": -2.81, "tensor": [[-1.95, 0.07, -0.02], [0.07, -1.95, -0.02], [0.01, 0.01, -4.53]]}, {"site": "O2", "mean": -3.15, "tensor": [[-2.09, 0, 0.07], [0, -5.44, 0], [0.06, 0, -1.93]]}, {"site": "O3", "mean": -3.17, "tensor": [[-2.05, 0, -0.07], [0, -5.55, 0], [-0.07, 0, -1.9]]}], "infrared_active_frequencies_cm-1": [-106, 94, 106, 107, 109, 113, 164, 169, 170, 241, 272, 293, 300, 332, 340, 357, 367, 453, 457, 469, 479, 484, 545, 559, 768], "permittivity_that_each_adds": null, "other_optical_frequencies_cm-1": [-34, 53, 106, 170, 210, 248, 274, 296, 326, 346, 377, 389, 414, 452, 475, 497, 742], "highest_polar_longitudinal_frequency_cm-1": 768}, "structure": {"cell": {"a": 7.912, "c": 8.123}, "sites": [["Ba", "2a", 0, 0, 0], ["Ba", "4b", 0, 0.5, 0.0006], ["Sr", "2a", 0, 0, 0.5089], ["Ti", "8c", 0.2492, 0.2492, 0.2591], ["O", "8c", 0.2466, 0.2466, 0.4848], ["O", "8d", 0.2476, 0, 0.7399], ["O", "8d", 0.2492, 0, 0.2408]], "relaxed_in": "r²SCAN", "starting_structure": "an ordered model of a disordered alloy, made by putting other elements into a structure from the Materials Project or the Crystallography Open Database and relaxing it with the learned potential PET-OMat"}, "ground_state": {"method": "r²SCAN", "program": "dft", "energy_above_hull_meV_per_atom": 6, "magnetic_order": "none"}, "notes_on_the_results": {"notes": ["The static permittivity is too unsure to count as a result. A vibration at Γ is imaginary, at 106i cm⁻¹, so in r²SCAN the crystal would distort, unless zero-point motion or heat holds it. The ions' response holds only at a minimum. Moving the atoms along the vibration at 106i cm⁻¹ would lower the space group to Cm, or further, depending on how its components are combined. From the electrons and the real vibrations alone, the static permittivity would be 8.93 in the plane of a and b and 26.4 along c, with a mean of 14.8.", "The lowest optical vibration's kinetic energy is 55% O and 44% Ti, and the highest one's 92% O.", "By site, the lowest vibration's kinetic energy is 44% Ti, 25% O2 and 22% O3."]}, "run_times": {"this_property": ["r²SCAN DFPT Γ-point phonons, permittivity and Born charges with their ground state (20 atoms, 4×4×4 k-mesh, 4×4×4 k-mesh for the density and further k-points of its own for the field's response): 53 s on 16 vCPUs (AMD EPYC)."]}}